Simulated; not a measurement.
{"formula": "LuNi7O12", "space_group": "Im-3", "property": "magnetic moments under pressure", "method": {"name": "r²SCAN+U (U = 2.4 eV on Ni), from cells of slightly less and more volume with the shape and atoms relaxed, at 0 K", "program": "dft", "known_error": "In our tests of r²SCAN on three strongly magnetic metals, the net moment's fall with pressure was within 12% of the measured one in two of them, but three times too small in YFe₂, and in 29 crystals whose d ln m/d ln V was 1 or more, another meta-GGA found no magnetic order in half, and typically differed by a factor of two in the rest."}, "notes": ["The remaining notes are on the crystal's structure and ground state.", "r²SCAN+U can choose the wrong magnetic order, or give one to a crystal that really has none."], "caution": "Some of these results are doubtful; see the notes after them.", "structure": {"cell": {"a": 7.174}, "sites": [["Lu", "2a", 0, 0, 0], ["Ni", "6b", 0, 0.5, 0.5], ["Ni", "8c", 0.25, 0.25, 0.25], ["O", "24g", 0, 0.1735, 0.3056]], "relaxed_in": "r²SCAN+U (U = 2.4 eV on Ni)", "starting_structure": "a calculated one from the Open Quantum Materials Database"}, "values": {"log_moment_slope_with_log_volume": 1.44, "hydrostatic_bulk_modulus_GPa": 210}, "ground_state": {"method": "r²SCAN+U", "program": "dft", "energy_above_hull_meV_per_atom": 90, "magnetic_order": "ferromagnetic"}, "notes_on_the_results": {"notes": ["With 2% less and more volume (steps of 0.02 in ln V), and the shape and atoms relaxed, in the same magnetic order, the pressure changes by +4.41 and −3.99 GPa, which is a bulk modulus of 210 GPa.", "The integral of the spin density's size, which is 0.49 μB per atom, changes by −2.79% when squeezed and by +2.97% when stretched, so d ln m/d ln V is 1.44. The net moment doesn't change.", "Its elastic constants didn't settle whether the structure is mechanically stable, and these results are for it with its symmetry kept.", "The remaining notes are on the crystal's structure and ground state.", "The Ni ions lie on a symmetry axis and, by a rough count from the net moment, may have their d level partly filled, and no run started from a Jahn–Teller distortion that alternates from ion to ion. So r²SCAN+U could have missed a gap that needs such a distortion, or an order of the orbitals or charges.", "The crystal comes out as a metal with its U, which suits insulators: a U favours moments, and an order of charges or orbitals that would open a gap can be missed."]}, "run_times": {"this_property": ["r²SCAN+U relaxation in a fixed cell, 3 runs (20 atoms, 8×8×8 k-mesh, spin-polarised, 3 steps): 21 to 29 s each on 16 vCPUs (AMD EPYC), summing to 75 s."]}}